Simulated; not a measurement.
{"formula": "PdNb2O6", "space_group": "C2/c", "property": "orbital make-up of the electronic states", "method": {"name": "r²SCAN, with Löwdin's projections of the states", "program": "our DFT code", "known_error": "In our tests on 61 crystals, our DFT code and VASP agreed within 0.05 eV on a centre and 1 point on a share nine times in ten, but another choice of orbitals often changes a share by 10 to 60% of itself, and typically moves a centre by 0.1 eV, or by 0.3 for an early metal's d and 0.7 for a metal's p."}, "notes": ["Our DFT code projects the states on free atoms' orbitals, made orthogonal by Löwdin's method, and our own script averages over energy, so counts and shares are approximate.", "A shell's centre is the mean energy of the middle 80% of its filled states, over all its element's atoms, and its marks are the means around their 10% and 90% points. Its count includes its share of the bonds, so a formally empty shell has one too.", "What a shell has below the lowest energy that is counted, as in the 2s bands of N, O and F, is left out, so its count can be short.", "Energies are from the valence-band top, and states are counted down to −12 eV. A shell may have gaps between its marks, so its centre is a mean and needn't be a level. Weight in a distant band can pull a mark far out, and the centre too.", "The shares of the highest filled and the lowest empty state are means over any states that are degenerate with them. Those within 0.3 eV can differ, since a flatter band nearby can outweigh that state.", "The rest of the states lies in shells that aren't named, such as most elements' outer s, or in no orbital, as between the atoms. Most metals' empty p shells aren't projected on, so their neighbours' counts and shares take in part of that weight.", "The remaining notes are on the crystal's structure and ground state.", "In our tests on compounds of Rh, Ir, Pd, Pt or Au with oxygen or a halogen, the gap in r²SCAN was typically 30 to 50% narrower than HSE06's, which may itself be too wide."], "structure": {"cell": {"a": 17.604, "b": 4.683, "c": 5.786, "beta": 99.63}, "sites": [["Pd", "4e", 0, -0.0001, 0.25], ["Nb", "8f", 0.1712, 0.2503, 0.1371], ["O", "8f", 0.0797, 0.0278, 0.0387], ["O", "8f", 0.1405, 0.487, 0.3521], ["O", "8f", 0.2243, 0.0362, 0.8543]], "relaxed_in": "r²SCAN", "starting_structure": "a calculated one from the Open Quantum Materials Database"}, "values": {"filled_shells": {"Pd 4d": {"electrons_per_atom": 8.5, "centre_eV": -1.78, "lower_mark_eV": -5.7, "upper_mark_eV": -0.3}, "Nb 4d": {"electrons_per_atom": 2.5, "centre_eV": -4.89, "lower_mark_eV": -6.5, "upper_mark_eV": -2.3}, "O 2p": {"electrons_per_atom": 4.8, "centre_eV": -3.84, "lower_mark_eV": -6.2, "upper_mark_eV": -1.7}}, "shares_within_0.3_eV_of_the_valence_band_top_percent": {"Pd 4d": 64, "O 2p": 27, "Nb 4d": 5, "the rest": 4}, "shares_within_0.3_eV_of_the_conduction_band_bottom_percent": {"Nb 4d": 37, "Pd 4d": 35, "O 2p": 21, "the rest": 7}, "shares_of_the_highest_filled_state_percent": {"Pd 4d": 62, "O 2p": 31, "Nb 4d": 4, "the rest": 3}, "shares_of_the_lowest_empty_state_percent": {"Pd 4d": 37, "Nb 4d": 36, "O 2p": 18, "the rest": 9}}, "ground_state": {"method": "r²SCAN", "program": "our DFT code", "energy_above_hull_meV_per_atom": 67, "magnetic_order": "none"}, "run_times": {"this_property": ["Our DFT code, r²SCAN single point with density of states (18 atoms, 180 k-points, 1,440-point k-mesh for the density of states): 49 s on 16 vCPUs (AMD EPYC)."]}}